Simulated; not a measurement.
{"formula": "ScFe4In", "space_group": "F-43m", "property": "Bader charges", "method": {"name": "r²SCAN, with Bader's analysis of the density", "program": "our DFT code", "known_error": "In our tests on over 100 crystals, our DFT code's and VASP's mean charges of an element differed by 0.01 e in the median, and by about 0.3 e at most, in perchlorates, where our DFT code's match a calculation with all the electrons."}, "notes": ["A Bader charge is not an oxidation state: in a salt it's usually smaller, and in an alloy it also counts how the atoms share the space.", "Our own script averages the atoms' charges, and gives any maximum of the density on a bond between two like atoms of a non-metal or metalloid to those atoms.", "Electrons between the atoms, as in an electride, count as an atom's unless the density has a maximum there.", "The remaining notes are on the crystal's structure and ground state.", "r²SCAN puts the magnetic metals Cr, Fe and Co too low in energy beside many of their compounds, so one that has been made can seem unstable, most of all where that element is among its competing phases.", "r²SCAN can give a metal moments that are too large, or that the real one lacks, and can choose the wrong order."], "structure": {"cell": {"a": 7.085}, "sites": [["Sc", "4a", 0, 0, 0], ["Fe", "16e", 0.6259, 0.6259, 0.6259], ["In", "4c", 0.25, 0.25, 0.25]], "relaxed_in": "r²SCAN", "starting_structure": "a calculated one, made by putting other elements into a structure from the Materials Project or the Crystallography Open Database and relaxing it with the learned potential PET-OMat"}, "values": {"mean_charges_e": {"Sc": 1.49, "Fe": -0.35, "In": -0.11}, "mean_basin_volumes_Å3": {"Sc": 10.9, "Fe": 14.6, "In": 19.6}}, "ground_state": {"method": "r²SCAN", "program": "our DFT code", "energy_above_hull_meV_per_atom": 87, "magnetic_order": "ferromagnetic"}, "run_times": {"this_property": ["Our DFT code, r²SCAN single point with Bader charges (6 atoms, 1,024 k-points, spin-polarised): 34 s on 4 vCPUs (AMD EPYC)."]}}